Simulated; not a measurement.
{"formula": "Ba6TeSe3S2", "space_group": "C2/m", "property": "lattice thermal conductivity", "of": {"temperature_K": 600}, "method": {"name": "the phonons' Boltzmann equation with three-phonon, four-phonon and isotope scattering, and wave-like tunnelling between branches, on forces from r²SCAN+rVV10", "program": "The DFT code, phono3py 4.13 and FourPhonon 1.3, with our own scripts for the force constants", "known_error": "In our test of r²SCAN near 300 K on 7 crystals with such strongly damped phonons, it was typically a factor of 1.4 from the measured value, and mostly too low."}, "notes": ["Te and Se are ordered here on sites with like surroundings, over which a real sample may mix them at random. The conductivity is the ordered model's. Scattering by disorder is left out, so the disordered alloy's may be several times lower, above all where it mixes unlike masses.", "The conductivity is a mean over directions, for the perfect lattice as it is at 0 K, whether or not that survives to this temperature.", "The force constants were fitted to the forces in 118 randomly displaced supercells, with Born charges found by perturbation theory with r²SCAN.", "The strongest bonds set the cubic forces' share, which says little of a loosely held atom.", "The carriers' medians are weighted by the heat that each mode carries, and that of the free path needn't be the product of the other two. These medians follow whichever modes still carry the heat, so more scattering can raise them.", "Branches are counted from the lowest at each wavevector.", "The phonons' mesh has 630 wavevectors, and a listed mode's share of the heat is that of all its equivalent wavevectors together. The modes nearest Γ also stand for the longer waves that the mesh misses, so their shares, and those of the lowest frequencies, depend on the mesh.", "Tunnelling between branches is in the conductivity, and is left out of the shares of the heat and of the medians.", "An element's sites are numbered in the order in which the structure lists them.", "Wavevectors q are in the reciprocal axes of the conventional cell.", "The values leave out spin–orbit coupling.", "The remaining notes are on the crystal's structure and ground state.", "The gap in r²SCAN+rVV10 is typically 20 to 30% too narrow, by our tests.", "With spin–orbit coupling a gap in r²SCAN+rVV10 is usually too narrow, so it needn't be nearer the real one than the gap without."], "caution": "Some of these results are doubtful; see the notes after them.", "structure": {"cell": {"a": 20.36, "b": 4.671, "c": 9.36, "beta": 103.25}, "sites": [["Ba", "4i", 0.1692, 0, 0.5786], ["Ba", "4i", 0.1714, 0, 0.0923], ["Ba", "4i", 0.4971, 0, 0.7367], ["Te", "2a", 0, 0, 0], ["Se", "2c", 0, 0, 0.5], ["Se", "4i", 0.3349, 0, 0.169], ["S", "4i", 0.3315, 0, 0.6632]], "relaxed_in": "r²SCAN+rVV10", "starting_structure": "a calculated one from the Alexandria database"}, "values": {"conductivity_W_per_m_K": 1.6, "conductivity_by_axis_W_per_m_K": {"a": 1.5, "b": 1.7, "c": 1.5}, "principal_conductivities_W_per_m_K": [1.5, 1.6, 1.7], "isotopically_pure_conductivity_W_per_m_K": 1.6, "conductivity_in_100_nm_grains_W_per_m_K": 1.2, "conductivity_by_axis_within_one_100_nm_grain_W_per_m_K": {"a": 1.1, "b": 1.3, "c": 1.2}, "frequency_below_which_heat_is_carried_in_100_nm_grains_cm-1": {"50%": 45, "90%": 86}, "percent_of_heat_by_the_lowest_three_branches_in_100_nm_grains": 61, "lattice_thermal_diffusivity_mm2_per_s": 1.4, "isochoric_heat_capacity_MJ_per_m3_K": 1.14, "heat_carriers": {"median_free_path_nm": 19, "median_speed_km_per_s": 1.8, "median_lifetime_ps": 8.9, "percent_of_heat_capacity_that_carries_half_the_heat": 1.6}, "frequency_below_which_heat_is_carried_cm-1": {"50%": 36, "90%": 79}, "percent_of_heat_by_frequency_cm-1": {"0 to 10": 3, "10 to 20": 22, "20 to 30": 15, "30 to 40": 15, "40 to 50": 14, "50 to 60": 12, "60 to 70": 5, "70 to 80": 4, "80 to 90": 4, "90 to 100": 3, "over 100": 3}, "percent_of_heat_by_branch": {"1": 36, "2": 19, "3": 15, "4": 6, "5": 4, "6": 2, "7 to 36": 18}, "modes_that_carry_the_most_heat": [{"branch": 1, "at": "q = (0, 1/15, 1/7)", "equivalent_wavevectors": 4, "frequency_cm-1": 13, "speed_km_per_s": 1.8, "lifetime_ps": 150, "percent_of_heat": 3.2}, {"branch": 2, "at": "q = (1/3, 0, 0)", "equivalent_wavevectors": 2, "frequency_cm-1": 10, "speed_km_per_s": 1.8, "lifetime_ps": 210, "percent_of_heat": 2.9}, {"branch": 1, "at": "q = (0, 1/15, 0)", "equivalent_wavevectors": 2, "frequency_cm-1": 8, "speed_km_per_s": 1.8, "lifetime_ps": 260, "percent_of_heat": 2.9}, {"branch": 1, "at": "q = (1/3, 1/15, −1/7)", "equivalent_wavevectors": 4, "frequency_cm-1": 15, "speed_km_per_s": 1.8, "lifetime_ps": 110, "percent_of_heat": 2.4}, {"branch": 1, "at": "q = (1/3, 0, 0)", "equivalent_wavevectors": 2, "frequency_cm-1": 10, "speed_km_per_s": 1.8, "lifetime_ps": 180, "percent_of_heat": 2.4}, {"branch": 1, "at": "q = (1/3, 1/15, 1/7)", "equivalent_wavevectors": 4, "frequency_cm-1": 18, "speed_km_per_s": 1.8, "lifetime_ps": 85, "percent_of_heat": 1.6}, {"branch": 2, "at": "q = (0, 1/15, 1/7)", "equivalent_wavevectors": 4, "frequency_cm-1": 13, "speed_km_per_s": 2.2, "lifetime_ps": 45, "percent_of_heat": 1.5}, {"branch": 3, "at": "q = (1/3, 0, −1/7)", "equivalent_wavevectors": 2, "frequency_cm-1": 24, "speed_km_per_s": 3.6, "lifetime_ps": 22, "percent_of_heat": 1.2}], "heat_capacity_weighted_anharmonic_linewidth_percent_of_frequency": 5.0, "that_linewidth_without_four_phonon_scattering_percent": 3.2, "cubic_forces_at_classical_thermal_displacements_percent_of_harmonic": 27, "four_phonon_percent_of_heat_carrying_phonons_scattering": 14, "tunnelling_percent_of_conductivity": 14}, "ground_state": {"method": "r²SCAN+rVV10", "program": "dft", "energy_above_hull_meV_per_atom": 25, "magnetic_order": "none"}, "notes_on_the_results": {"notes": ["The direction of the lowest principal value lies 36° from a.", "The conductivity would be 17% higher without four-phonon scattering, and unchanged in the relaxation-time approximation.", "Our own correction for the longest sound waves, which phono3py's mesh samples poorly, gives 9% of the conductivity.", "The grains' walls are taken to scatter every phonon. The conductivity in grains includes 0.23 W/(m K) of tunnelling, which was calculated again with the walls' scattering added to the modes' widths. The values by axis within one grain include tunnelling.", "Tunnelling isn't calculated again for the mean values without four-phonon scattering and with one isotope of each element, but is held at 0.23 W/(m K).", "By the fitted force constants, the lowest optical mode at Γ is 44 cm⁻¹, moving the atoms mostly along b, with 63% of its kinetic energy on Ba (31% on Ba3 and 23% on Ba2), 21% on Te and 15% on Se; and the lowest mode of the waves that double the cell, at the zone-boundary point q = (1, 0, 0), is 28 cm⁻¹, moving the atoms mostly along b, with 58% of its kinetic energy on Ba (45% on Ba3), 23% on Te and 17% on Se (13% on Se1). Under 40 cm⁻¹ the fit can be off by tens of cm⁻¹, and can hide a weak instability. A mode can be low because its atoms are heavy, so these shares needn't show which atom is held most loosely.", "At 600 K its phonons are strongly damped. Heat then also shifts their frequencies, which is left out, and can change the value by a third or more.", "A separate calculation of its harmonic spectrum, by frozen waves, found no imaginary mode at its own wavevectors."]}, "run_times": {"this_property": ["Drawing of randomly displaced supercells: 1 s on 4 vCPUs (Intel Xeon).", "r²SCAN+rVV10 single point, 122 runs: from 9 s (36 atoms, 2×2×2 k-mesh) to 33 s (60 atoms, 8 k-points) on 16 vCPUs (AMD EPYC), summing to 35 min.", "r²SCAN DFPT permittivity and Born charges with their ground state (12 atoms, 36 k-points, further k-points of its own for the field's response): 44 s on 16 vCPUs (AMD EPYC).", "phono3py and FourPhonon, phonon Boltzmann transport with three-phonon scattering and randomly sampled four-phonon processes, after a fit of force constants to given forces (12 atoms, 630 three-phonon q-points): 4.6 min on 16 vCPUs (AMD EPYC).", "Together these used 11 vCPU-hours."]}}